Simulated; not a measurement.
{"formula": "Rb3Ho2YS6", "space_group": "C2/m", "property": "Bader charges", "method": {"name": "r²SCAN+rVV10, with Bader's analysis of the density", "program": "our DFT code", "known_error": "In our tests on ten compounds of lanthanides with 4f in the core, our DFT code's charge on the lanthanide was 0.03 to 0.08 e higher than VASP's, and no other element's differed by more."}, "notes": ["A Bader charge is not an oxidation state: in a salt it's usually smaller, and in an alloy it also counts how the atoms share the space.", "Our own script averages the atoms' charges, and gives any maximum of the density on a bond between two like atoms of a non-metal or metalloid to those atoms.", "The remaining notes are on the crystal's structure and ground state.", "Ho is calculated as trivalent, with its 4f electrons held in the core, so their moment and levels are left out. Its PAW file is pslibrary's, regenerated with an added f projector that was set by agreement with VASP.", "The gap in r²SCAN+rVV10 is usually too narrow, but the 4f levels that are left out, above all Pr's and Tb's, can really lie inside a wide gap, and make the real one narrower still."], "values": {"mean_charges_e": {"Rb": 0.8, "Ho": 1.98, "Y": 2.04, "S": -1.4}, "mean_basin_volumes_Å3": {"Rb": 26.9, "Ho": 15.4, "Y": 14.6, "S": 32.4}}, "structure": {"cell": {"a": 6.974, "b": 12.08, "c": 7.954, "beta": 107}, "sites": [["Rb", "2a", 0, 0, 0], ["Rb", "4g", 0, 0.3336, 0], ["Ho", "4h", 0, 0.1667, 0.5], ["Y", "2d", 0, 0.5, 0.5], ["S", "4i", 0.2294, 0, 0.6932], ["S", "8j", 0.2319, 0.3325, 0.6933]], "relaxed_in": "r²SCAN+rVV10", "starting_structure": "a calculated one from the Alexandria database"}, "ground_state": {"method": "r²SCAN+rVV10", "program": "our DFT code", "energy_above_hull_meV_per_atom": 0, "magnetic_order_without_4f_moments": "none"}, "run_times": {"this_property": ["Our DFT code, r²SCAN+rVV10 single point with Bader charges (12 atoms, 120 k-points): 14 s on 16 vCPUs (Intel Xeon)."]}}